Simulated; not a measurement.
{"formula": "BaAl2O4", "space_group": "Ama2", "property": "lattice thermal conductivity", "of": {"temperature_K": 600}, "method": {"name": "the phonons' Boltzmann equation with three-phonon, four-phonon and isotope scattering, and wave-like tunnelling between branches, on forces from r²SCAN", "program": "The DFT code, phono3py 4.13 and FourPhonon 1.3, with our own scripts for the force constants", "known_error": "In our tests near 300 K, some in PBEsol, crystals that were too anharmonic for this method or had imaginary modes came out at 0.3 to 4 times the measured value."}, "notes": ["The crystal is taken as perfectly ordered, and any mixing of its elements on one kind of site, as in a solid solution, would usually lower the conductivity, and greatly if their masses differ widely.", "An element's sites are numbered in the order in which the structure lists them.", "Wavevectors q are in the reciprocal axes of the conventional cell.", "The remaining notes are on the crystal's structure and ground state.", "The gap in r²SCAN is typically 20 to 30% too narrow, by our tests."], "caution": "Some of these results are doubtful; see the notes after them.", "structure": {"cell": {"a": 8.808, "b": 9.124, "c": 5.172}, "sites": [["Ba", "4b", 0.25, 0.003, 0], ["Al", "8c", 0.0546, 0.3303, 0.0111], ["O", "4a", 0, 0, 0.6385], ["O", "4b", 0.25, 0.3181, 0.066], ["O", "8c", 0.0252, 0.3191, 0.6759]], "relaxed_in": "r²SCAN", "starting_structure": "a calculated one from the Open Quantum Materials Database"}, "values": {"conductivity_W_per_m_K": null}, "ground_state": {"method": "r²SCAN", "program": "dft", "energy_above_hull_meV_per_atom": 0, "magnetic_order": "none"}, "notes_on_the_results": {"notes": ["The conductivity isn't settled, since at 600 K the calculated widths of its phonons are on average 16.4% of their frequencies, counting none as over 100%, and we trust this perturbation theory only up to 8%. Without four-phonon scattering, whose calculated rates are unsure once they are so high, the mean width would be 8.9%. The fitted force constants give no imaginary phonon.", "The solution itself came to 1.40 W/(m K), as a mean over directions. That and the figures below may be far off, and count as no values. In our tests, crystals that were too anharmonic mostly came out at 0.4 to 0.9 times their measured conductivities, but CuI at 4 times. The force constants were fitted to the forces in 100 randomly displaced supercells, with Born charges found by perturbation theory with r²SCAN.", "By direction, the solution came to 1.93 W/(m K) along a, 1.23 along b and 1.03 along c.", "The heat capacity is 2.50 MJ/(m³ K). In displacements as large as classical thermal motion's, the cubic forces are 21% of the harmonic ones. The strongest bonds set that figure, which says little of a loosely held atom. Over all the modes, most of which carry little heat, the phonons' widths are on average 16.4% of their frequencies, and would be 8.9% without four-phonon scattering. Four-phonon collisions make 31% of the scattering of those that carry the heat.", "Half of the heat is carried by phonons below 279 cm⁻¹, and nine tenths below 632, in a spectrum that reaches 956 and whose widest gap runs from 728 to 799. Half is carried by free paths of over 0.51 nm, in modes that hold 15% of the heat capacity. Half is carried by phonons that are faster than 2.3 km/s, and half by those that live longer than 0.24 ps. These medians follow whichever modes still carry the heat, so more scattering can raise them.", "By frequency, in steps of 100 cm⁻¹ from zero, the shares of the heat are 23, 12, 19, 16, 9, 9 and 9%, with 4% above 700. By branch, counted from the lowest at each wavevector, the first 6 carry 4, 11, 3, 2, 1 and 1%, and the other 36 together 77%.", "These are the 8 modes with the largest shares of the heat on this mesh of 550 wavevectors, each with its number of equivalent wavevectors, its frequency, speed and lifetime, and their joint share: branch 3 at q = (1/5, 0, 0), ×2, 48 cm⁻¹, 6.2 km/s, 1.5 ps, 1.7%; branch 2 at q = (0, 1/5, 0), ×2, 26 cm⁻¹, 3.4 km/s, 4.1 ps, 1.4%; branch 2 at q = (0, 0, 1/11), ×2, 19 cm⁻¹, 3.2 km/s, 4.1 ps, 0.9%; branch 2 at q = (0, 1/5, 1/11), ×4, 32 cm⁻¹, 3.2 km/s, 1.8 ps, 0.8%; branch 2 at q = (1/5, 0, 0), ×2, 24 cm⁻¹, 2.9 km/s, 3.1 ps, 0.8%; branch 2 at q = (1/5, 2/5, 1/11), ×8, 51 cm⁻¹, 2.5 km/s, 1.5 ps, 0.7%; branch 2 at q = (1/5, 1/5, 0), ×4, 35 cm⁻¹, 3.2 km/s, 0.91 ps, 0.4%; branch 2 at q = (0, 1/5, 2/11), ×4, 44 cm⁻¹, 2.7 km/s, 1.6 ps, 0.4%. The modes nearest Γ also stand for the longer waves that the mesh misses, so their shares, and those of the lowest frequencies, depend on the mesh. The four-phonon rates are sampled at random, so the lifetime and share of a mode that is scattered mostly that way can be far off.", "It would be 27% higher without four-phonon scattering, the same with one isotope of each element, and the same by relaxation times, which treat every collision as resisting the flow. Tunnelling between modes gives 63% of it, or 0.88 W/(m K), which is left out of the shares of the heat above. In grains of 100 nm, whose walls scatter every phonon, it is 1.39 W/(m K), or 99% as much. Of the heat in those grains, tunnelling aside, half is carried below 281 cm⁻¹ and nine tenths below 632, and the lowest three branches carry 18%. With the bulk crystal's tunnelling, the conductivity within such a grain is 1.93 W/(m K) along a, 1.22 along b and 1.03 along c. Tunnelling isn't calculated again for the mean values without four-phonon scattering, with one isotope of each element and in grains, but is held at 0.88 W/(m K).", "By the fitted force constants, the lowest optical mode at Γ is 35 cm⁻¹, with 99% of its kinetic energy on O (37% on O1 and 33% on O2); and the lowest mode of the waves that double the cell, at q = (1/2, 1/2, 1/2), is 24 cm⁻¹, with 57% of its kinetic energy on O (28% on O2 and 20% on O3), 26% on Ba and 17% on Al. Under 40 cm⁻¹ the fit can be off by tens of cm⁻¹, and can hide a weak instability.", "At 600 K its phonons are strongly damped. Heat then also shifts their frequencies, which is left out, and can change the value by a third or more.", "A separate calculation of its harmonic spectrum, by frozen waves, found no imaginary mode at its own wavevectors."]}, "run_times": {"this_property": ["Drawing of randomly displaced supercells: 2 s on 4 vCPUs (Intel Xeon).", "r²SCAN single point, 84 runs: from 6 s (56 atoms, 6 k-points) to 25 s (70 atoms, 6 k-points) on 16 vCPUs, summing to 14 min.", "r²SCAN single point, 20 runs: from 9 s (42 atoms, 6 k-points) to 22 s (70 atoms, 3 k-points) on 4 vCPUs (AMD EPYC), summing to 4.5 min.", "r²SCAN DFPT permittivity and Born charges with their ground state (14 atoms, 48 k-points, further k-points of its own for the field's response): 10 s on 16 vCPUs (AMD EPYC).", "phono3py and FourPhonon, phonon Boltzmann transport with three-phonon scattering and randomly sampled four-phonon processes, after a fit of force constants to given forces (14 atoms, 550 three-phonon q-points): 2.9 min on 16 vCPUs (AMD EPYC).", "Together these used 4.9 vCPU-hours."]}}